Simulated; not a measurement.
{"formula": "SrSbO2Br", "space_group": "Cmcm", "property": "relaxed structure and formation energy", "method": {"name": "r²SCAN", "program": "dft", "known_error": "On oxides and halides in our tests, it missed measured formation enthalpies by 0.07 eV per atom and volumes by 1% on average. Its competing phases and elements may have used any of our builds. Put on one zero, their energies agreed within 0.13 meV per atom in nine of ten, but about one magnetic run in fifty ended in another state."}, "notes": ["A learned potential took the relaxation's first steps, and DFT finished it. No distortion of lower symmetry was looked for, except any that an order of spins or orbitals brings, so the crystal may be unstable against one.", "The values with spin–orbit coupling rest on a further run, with no atom moved. All the others leave it out.", "The hull is built from a list of measured and predicted phases of these elements, in the same method. Most of those were relaxed by a learned potential and then loosely by DFT, which in a few left the potential's cell as it was.", "Our list of phases has no other structure of this formula, so none was compared.", "The gap in r²SCAN is typically 20 to 30% too narrow, by our tests."], "values": {"formation_energy_eV_per_atom": -2.205, "energy_above_hull_meV_per_atom": 0, "cohesive_energy_eV_per_atom": 4.48, "band_gap_eV": 3.38, "gap_is_direct": false, "least_direct_gap_eV": 3.51, "density_g_per_cm3": 5.31, "volume_Å3_per_atom": 20.1, "magnetic_order": "none", "formation_energy_with_spin_orbit_eV_per_atom": -2.196, "band_gap_with_spin_orbit_eV": 3.35, "least_direct_gap_with_spin_orbit_eV": 3.48, "dimensions_of_bonding": 3, "is_polar": false, "nearest_neighbours_Å": {"Sb–O": 2.09, "Sr–O": 2.55, "Sr–Br": 3.22}, "neighbours": {"Sr": "4 O at 2.55 Å and 4 Br (2 at 3.22 and 2 at 3.40 Å) [SrO₄Br₄ square antiprism]", "Sb": "4 O at 2.09 Å [SbO₄, all to one side, with angles of 75, 82 and 128°]", "O": "2 Sb at 2.09 Å (105° apart) and 2 Sr at 2.55 Å", "Br": "4 Sr (2 at 3.22 and 2 at 3.40 Å)"}, "shortest_distances_of_other_pairs_Å": {"Sb–Sb": 3.31, "Sr–Sb": 3.71, "Sr–Sr": 3.98}, "lowest_mixture_of_other_formulas": [{"formula": "SrSb2O4", "space_group": "C2/m", "share_of_atoms": 0.7, "formation_energy_eV_per_atom": -2.017, "structure_is_by_analogy": true}, {"formula": "SrBr2", "space_group": "Pnma", "share_of_atoms": 0.3, "formation_energy_eV_per_atom": -2.42, "structure_is_from": "the Materials Project"}], "energy_above_that_mixture_meV_per_atom": -67}, "structure": {"cell": {"a": 5.738, "b": 12.712, "c": 5.512}, "sites": [["Sr", "4c", 0, 0.113, 0.25], ["Sb", "4c", 0, 0.4279, 0.25], ["O", "8e", 0.2769, 0, 0], ["Br", "4c", 0, 0.7559, 0.25]], "relaxed_in": "r²SCAN", "before_relaxation": {"source": "a calculated one, made by putting other elements into a structure from the Materials Project or the Crystallography Open Database and relaxing it with the learned potential PET-OMat", "space_group": "Cmcm", "cell": {"a": 5.792, "b": 12.931, "c": 5.555}, "sites": [["Sr", "4c", 0, 0.1114, 0.25], ["Sb", "4c", 0, 0.4276, 0.25], ["O", "8e", 0.2758, 0, 0], ["Br", "4c", 0, 0.7561, 0.25]]}}, "notes_on_the_results": {"notes": ["Through its 4 O and 4 Br, Sr shares edges with 6 Sr and 2 Sb, and corners with 4 Sr and 4 Sb. Through its 4 O, Sb shares edges with 2 Sr and 2 Sb, and corners with 4 Sr.", "The formation energy is relative to fcc Sr (ferromagnetic in r²SCAN, unlike the real metal; the moments lower that metal by about 8 meV per Sr atom), rhombohedral Sb, O₂ molecules and solid Br₂.", "The relaxed crystal is itself among the listed phases, one from OQMD.", "No moments survive from a start with parallel spins.", "The band gap is indirect, from a point near k = (0.51, 0, 0) to a point near k = (0.3, 0, 0). At their nearest, the two edges' k-points lie 0.23 Å⁻¹ apart. The least direct gap lies at a point near k = (0.4, 0.05, 0). Here k is in the reciprocal axes of the conventional cell."]}, "run_times": {"relaxation_and_ground_state": ["r²SCAN single point, 3 runs (10 atoms): from 9 s (36 k-points) to 19 s (200 k-points) on 4 vCPUs (Intel Xeon), summing to 42 s.", "r²SCAN relaxation (10 atoms, 48 k-points, 5 steps): 19 s on 4 vCPUs (Intel Xeon).", "r²SCAN single point with band energies, 2 runs (10 atoms, 48 k-points): 7 s (bands at 20 k-points) and 24 s (bands at 60 k-points) on 4 vCPUs (Intel Xeon).", "r²SCAN+SOC single point with band energies (10 atoms, 36 k-points, bands at 14 k-points): 7 s on 16 vCPUs (Intel Xeon).", "Together these used 8.0 vCPU-minutes."]}}